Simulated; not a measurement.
{"formula": "Sr2AgAu", "space_group": "P2_1/m", "property": "plasma frequency and Fermi velocity", "method": {"name": "r²SCAN", "program": "The DFT code and BoltzTraP2 26.3.1", "known_error": "In our tests on 28 metals, its plasma frequencies missed the measured ones by 13% in the median and were mostly too high, most of all in the magnets Fe and FeSn, at 1.7 and 2.6 times the measured."}, "notes": ["BoltzTraP2 interpolated the bands from 1743 irreducible k-points. The sums over the Fermi surface are at 300 K, without spin–orbit coupling. The plasma frequency is Drude's, unscreened. All electrons are taken to have one mean free path λ, which isn't calculated. Correlations that make electrons heavier are left out."], "structure": {"cell": {"a": 6.271, "b": 4.728, "c": 8.759, "beta": 110.5}, "sites": [["Sr", "2e", 0.2182, 0.25, 0.4331], ["Sr", "2e", 0.2254, 0.25, 0.9277], ["Ag", "2e", 0.647, 0.25, 0.7858], ["Au", "2e", 0.6433, 0.25, 0.2867]], "relaxed_in": "r²SCAN", "starting_structure": "a calculated one from the Alexandria database"}, "values": {"plasma_frequency_eV": 3.98, "rms_fermi_velocity_1e5_m_per_s": 5.4, "resistivity_times_mean_free_path_1e-16_ohm_m2": 18.3, "lowest_plasma_frequency_eV": 3.47, "highest_plasma_frequency_eV": 4.74, "resistivity_times_mean_free_path_along_best_axis_1e-16_ohm_m2": 13.6, "resistivity_times_mean_free_path_along_worst_axis_1e-16_ohm_m2": 24.3}, "ground_state": {"method": "r²SCAN", "program": "dft", "energy_above_hull_meV_per_atom": 0, "magnetic_order": "none"}, "notes_on_the_results": {"notes": ["The plasma frequency is 4.74 eV along b, 3.63 at 14° from c and 3.47 at 14° from the normal to the bc plane, with a root mean square of 3.98. On their own k-mesh, these sums have 0.63 states per eV and atom at the Fermi level.", "The resistivity times λ is 13.6 × 10⁻¹⁶ Ω m² along b, 20.3 at 11° from c and 24.3 at 11° from the normal to the bc plane, with a harmonic mean of 18.3."]}, "run_times": {"this_property": ["r²SCAN single point with band energies, 8 runs (8 atoms, 210 k-points): from 9 s (bands at 92 k-points) to 41 s (bands at 871 k-points) on 16 vCPUs, summing to 3.0 min.", "BoltzTraP2, band interpolation and Boltzmann transport, 4 runs (8 atoms): from 4 s (5 bands, 92 irreducible k-points) to 16 s (6 bands, 1,743 irreducible k-points) on 4 vCPUs (Intel Xeon), summing to 32 s.", "Together these used 51 vCPU-minutes."]}}